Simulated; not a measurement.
{"formula": "Ba2InTiSe5", "space_group": "Cmc2_1", "property": "magnetic ordering temperature, exchange couplings and magnons", "method": {"name": "r²SCAN+rVV10 fit to collinear orders' energies, with a classical Monte Carlo", "program": "The DFT code and UppASD 6.0.2", "known_error": "On insulators in our tests, it came within a quarter of the measured ordering temperature for 8 of 17, and was mostly too high."}, "notes": ["These values belong to the calculated collinear order, which may well not be the real one, and another order would have others.", "The couplings are from the energies of collinear orders, with the relaxed crystal held. 15 runs were made, in cells of up to 72 atoms. The k-meshes have 36 to 144 points.", "The Curie–Weiss temperature is much rougher than an ordering temperature, and can have the wrong sign where couplings compete.", "A coupling's neighbours are the number of such pairs that an atom of its first site has, on average.", "With the same couplings, quantum spins S would have mean-field and Curie–Weiss temperatures (S + 1)/S times as large as these classical ones.", "The remaining notes are on the crystal's structure and ground state.", "Without a U, the gap in r²SCAN+rVV10 of a compound with moments on an open d shell can be several times too narrow.", "r²SCAN+rVV10 can choose the wrong magnetic order, or give one to a crystal that really has none."], "caution": "Some of these results are doubtful; see the notes after them.", "structure": {"cell": {"a": 4.195, "b": 18.437, "c": 13.104}, "sites": [["Ba", "4a", 0, 0.1204, 0], ["Ba", "4a", 0, 0.1379, 0.3834], ["In", "4a", 0, 0.4454, 0.2468], ["Ti", "4a", 0, 0.2149, 0.67], ["Se", "4a", 0, 0.0556, 0.6317], ["Se", "4a", 0, 0.2913, 0.0462], ["Se", "4a", 0, 0.3085, 0.3093], ["Se", "4a", 0, 0.3485, 0.6873], ["Se", "4a", 0, 0.4945, 0.9192]], "relaxed_in": "r²SCAN+rVV10", "starting_structure": "a calculated one from the Alexandria database"}, "values": {"neel_temperature_K": 14, "mean_field_temperature_K": 87, "curie_weiss_temperature_K": 79, "model_keeps_the_order": true, "magnon_bandwidth_meV": 97, "fastest_magnon_speed_km_per_s": 5.0, "mean_spins_with_what_they_induce_μB": {"Ti": 1.0}, "chief_couplings": [{"pair": "Ti–Ti", "distance_Å": 4.2, "neighbours": 2, "spins": "parallel", "J_meV": 11.8}, {"pair": "Ti–Ti", "distance_Å": 7.0, "neighbours": 4, "spins": "opposed", "J_meV": -0.25}, {"pair": "Ti–Ti", "distance_Å": 8.39, "neighbours": 2, "spins": "parallel", "J_meV": -1.1}]}, "ground_state": {"method": "r²SCAN+rVV10", "program": "dft", "energy_above_hull_meV_per_atom": 31, "magnetic_order": "antiferromagnetic", "kind_of_order_is_decided_in_this_method": false}, "notes_on_the_results": {"notes": ["They are fitted to E = −Σ J e·e over pairs of unit vectors, so a positive J favours parallel spins. There are 4 couplings, out to 9.5 Å, which take in those of longer bonds. Of the couplings, 1 is too small to tell from none, and taken as none. The fit misses the energies by 0.04 meV per spin, where those energies span 24 meV per spin.", "All of one atom's couplings add up to: Ti +22.4 meV. In such a sum each counts as positive where it favours this order. In the model, parallel spins lie 0.99 meV per spin above this order, with the structure held.", "In the model this order is stable against every small turn, so no spiral, canting or other order lies lower.", "In one direction its order has next to no stiffness, since its layers or chains are hardly coupled or since couplings cancel, and a lone layer or chain of such spins never quite orders. So the Monte Carlo's figure is only an estimate: the temperature at which the order spreads across the finite sample that was simulated, or across one of its layers. Whether and where the real crystal orders would depend on its anisotropy and on quantum fluctuations, which are left out.", "The magnons are from linear spin-wave theory without anisotropy. The long waves' speed in the slowest direction couldn't be settled.", "The remaining notes are on the crystal's structure and ground state.", "The magnetic order is undecided, since the lowest states are too close to rank with confidence."]}, "run_times": {"this_property": ["r²SCAN+rVV10 single point, 2 runs (18 atoms, 144 k-points, spin-polarised): 5.0 min each on 4 vCPUs (Intel Xeon).", "r²SCAN+rVV10 single point, 13 runs (spin-polarised): from 96 s to 9.7 min (both of those: 36 atoms, 72 k-points) on 16 vCPUs (Intel Xeon), summing to 62 min.", "UppASD, classical Heisenberg Monte Carlo temperature scan with the model's ground state and spin waves, 2 runs (2 spins and 8 couplings per cell, supercells of some thousands of spins): 26 s to 2.0 min each on 16 vCPUs (AMD EPYC).", "Together these used 18 vCPU-hours."]}}